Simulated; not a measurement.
{"formula": "Ca2B2O5", "space_group": "P2_1/c", "property": "infrared spectrum", "method": {"name": "r²SCAN, from the harmonic vibrations at Γ and the Born charges", "program": "dft", "known_error": "In our tests of r²SCAN on 200 measured infrared and Raman lines of 41 crystals, half of the frequencies were within 1.6% and nine in ten within 7%, soft ones worst, but no intensity was compared with a measurement."}, "notes": ["By symmetry, the optical modes are 27Ag + 27Bg, seen in Raman spectra alone; and 26Au + 25Bu, seen in infrared spectra alone.", "Only a few kinds of bond are examined in naming a mode's motion, so it may also stretch others.", "The lines are at their harmonic, transverse frequencies. Stability away from Γ wasn't calculated. Intensities are areas, averaged over directions and for a mole of the formula as it's written. A relative one has the largest as 100, and is null where symmetry forbids the line. Brackets give the direction of the field that is absorbed. Only the main shares of the kinetic energy are given.", "The remaining notes are on the crystal's structure and ground state.", "The gap in r²SCAN is typically 20 to 30% too narrow, by our tests."], "caution": "Some of these results are doubtful; see the notes after them.", "values": {"infrared_active_lines": 51, "strongest_line_cm-1": 1144, "its_intensity_km_per_mol": 1490, "total_intensity_km_per_mol": 6944, "highest_polar_longitudinal_frequency_cm-1": 1503, "lines": [{"frequency_cm-1": 81, "symmetry": "Ag", "relative_intensity": null, "raman_active": true, "kinetic_energy": "O 54%, Ca 40%"}, {"frequency_cm-1": 81, "symmetry": "Bg", "relative_intensity": null, "raman_active": true, "kinetic_energy": "Ca 55%, O 40%"}, {"frequency_cm-1": 94, "symmetry": "Au (∥ b)", "relative_intensity": 0, "raman_active": false, "kinetic_energy": "O 48%, Ca 39%"}, {"frequency_cm-1": 97, "symmetry": "Bg", "relative_intensity": null, "raman_active": true, "kinetic_energy": "O 62%, Ca 25%"}, {"frequency_cm-1": 105, "symmetry": "Bu (⊥ b)", "relative_intensity": 0, "raman_active": false, "kinetic_energy": "O 51%, Ca 34%", "motion": "shifts B₂O₅ groups"}, {"frequency_cm-1": 109, "symmetry": "Ag", "relative_intensity": null, "raman_active": true, "kinetic_energy": "O 54%, Ca 40%"}, {"frequency_cm-1": 122, "symmetry": "Au (∥ b)", "relative_intensity": 1, "raman_active": false, "kinetic_energy": "O 77%", "motion": "turns B₂O₅ groups"}, {"frequency_cm-1": 131, "symmetry": "Bg", "relative_intensity": null, "raman_active": true, "kinetic_energy": "O 80%"}, {"frequency_cm-1": 137, "symmetry": "Ag", "relative_intensity": null, "raman_active": true, "kinetic_energy": "O 69%, Ca 23%"}, {"frequency_cm-1": 141, "symmetry": "Bu (⊥ b)", "relative_intensity": 1, "raman_active": false, "kinetic_energy": "O 55%, Ca 40%"}, {"frequency_cm-1": 147, "symmetry": "Bg", "relative_intensity": null, "raman_active": true, "kinetic_energy": "Ca 61%, O 34%"}, {"frequency_cm-1": 157, "symmetry": "Au (∥ b)", "relative_intensity": 1, "raman_active": false, "kinetic_energy": "O 51%, Ca 46%"}, {"frequency_cm-1": 163, "symmetry": "Ag", "relative_intensity": null, "raman_active": true, "kinetic_energy": "O 63%, Ca 28%"}, {"frequency_cm-1": 170, "symmetry": "Ag", "relative_intensity": null, "raman_active": true, "kinetic_energy": "Ca 49%, O 43%"}, {"frequency_cm-1": 176, "symmetry": "Au (∥ b)", "relative_intensity": 0, "raman_active": false, "kinetic_energy": "Ca 56%, O 40%"}, {"frequency_cm-1": 176, "symmetry": "Bg", "relative_intensity": null, "raman_active": true, "kinetic_energy": "O 65%, Ca 24%"}, {"frequency_cm-1": 179, "symmetry": "Bg", "relative_intensity": null, "raman_active": true, "kinetic_energy": "Ca 62%, O 34%"}, {"frequency_cm-1": 180, "symmetry": "Ag", "relative_intensity": null, "raman_active": true, "kinetic_energy": "Ca 74%, O 23%"}, {"frequency_cm-1": 185, "symmetry": "Bu (⊥ b)", "relative_intensity": 0, "raman_active": false, "kinetic_energy": "Ca 50%, O 46%"}, {"frequency_cm-1": 188, "symmetry": "Bu (⊥ b)", "relative_intensity": 8, "raman_active": false, "kinetic_energy": "O 58%, Ca 36%"}, {"frequency_cm-1": 196, "symmetry": "Au (∥ b)", "relative_intensity": 0, "raman_active": false, "kinetic_energy": "Ca 70%, O 28%"}, {"frequency_cm-1": 209, "symmetry": "Bu (⊥ b)", "relative_intensity": 1, "raman_active": false, "kinetic_energy": "Ca 61%, O 37%"}, {"frequency_cm-1": 209, "symmetry": "Au (∥ b)", "relative_intensity": 0, "raman_active": false, "kinetic_energy": "Ca 58%, O 40%"}, {"frequency_cm-1": 216, "symmetry": "Ag", "relative_intensity": null, "raman_active": true, "kinetic_energy": "O 53%, Ca 39%"}, {"frequency_cm-1": 219, "symmetry": "Bg", "relative_intensity": null, "raman_active": true, "kinetic_energy": "O 54%, Ca 41%"}, {"frequency_cm-1": 221, "symmetry": "Au (∥ b)", "relative_intensity": 0, "raman_active": false, "kinetic_energy": "O 57%, Ca 35%"}, {"frequency_cm-1": 231, "symmetry": "Bg", "relative_intensity": null, "raman_active": true, "kinetic_energy": "O 60%, Ca 29%"}, {"frequency_cm-1": 236, "symmetry": "Ag", "relative_intensity": null, "raman_active": true, "kinetic_energy": "O 60%, Ca 28%"}, {"frequency_cm-1": 239, "symmetry": "Bu (⊥ b)", "relative_intensity": 1, "raman_active": false, "kinetic_energy": "O 77%, Ca 23%"}, {"frequency_cm-1": 243, "symmetry": "Bu (⊥ b)", "relative_intensity": 10, "raman_active": false, "kinetic_energy": "O 48%, Ca 44%"}, {"frequency_cm-1": 246, "symmetry": "Ag", "relative_intensity": null, "raman_active": true, "kinetic_energy": "Ca 57%, O 39%"}, {"frequency_cm-1": 252, "symmetry": "Bg", "relative_intensity": null, "raman_active": true, "kinetic_energy": "O 59%, Ca 37%"}, {"frequency_cm-1": 252, "symmetry": "Au (∥ b)", "relative_intensity": 1, "raman_active": false, "kinetic_energy": "O 74%, Ca 15%"}, {"frequency_cm-1": 255, "symmetry": "Ag", "relative_intensity": null, "raman_active": true, "kinetic_energy": "O 79%, Ca 17%"}, {"frequency_cm-1": 259, "symmetry": "Bg", "relative_intensity": null, "raman_active": true, "kinetic_energy": "Ca 56%, O 42%"}, {"frequency_cm-1": 260, "symmetry": "Ag", "relative_intensity": null, "raman_active": true, "kinetic_energy": "Ca 48%, O 46%"}, {"frequency_cm-1": 261, "symmetry": "Au (∥ b)", "relative_intensity": 4, "raman_active": false, "kinetic_energy": "O 72%, Ca 23%"}, {"frequency_cm-1": 264, "symmetry": "Bu (⊥ b)", "relative_intensity": 18, "raman_active": false, "kinetic_energy": "O 62%, Ca 33%"}, {"frequency_cm-1": 271, "symmetry": "Ag", "relative_intensity": null, "raman_active": true, "kinetic_energy": "O 50%, Ca 46%"}, {"frequency_cm-1": 274, "symmetry": "Au (∥ b)", "relative_intensity": 0, "raman_active": false, "kinetic_energy": "O 66%, Ca 23%"}, {"frequency_cm-1": 279, "symmetry": "Bu (⊥ b)", "relative_intensity": 11, "raman_active": false, "kinetic_energy": "O 51%, Ca 46%"}, {"frequency_cm-1": 279, "symmetry": "Bg", "relative_intensity": null, "raman_active": true, "kinetic_energy": "O 72%, Ca 21%"}, {"frequency_cm-1": 286, "symmetry": "Au (∥ b)", "relative_intensity": 10, "raman_active": false, "kinetic_energy": "O 49%, Ca 43%"}, {"frequency_cm-1": 290, "symmetry": "Au (∥ b)", "relative_intensity": 13, "raman_active": false, "kinetic_energy": "O 48%, Ca 47%"}, {"frequency_cm-1": 293, "symmetry": "Ag", "relative_intensity": null, "raman_active": true, "kinetic_energy": "Ca 65%, O 30%"}, {"frequency_cm-1": 296, "symmetry": "Bu (⊥ b)", "relative_intensity": 6, "raman_active": false, "kinetic_energy": "O 77%, Ca 18%"}, {"frequency_cm-1": 299, "symmetry": "Bg", "relative_intensity": null, "raman_active": true, "kinetic_energy": "O 60%, Ca 36%"}, {"frequency_cm-1": 299, "symmetry": "Bu (⊥ b)", "relative_intensity": 2, "raman_active": false, "kinetic_energy": "O 49%, Ca 48%"}, {"frequency_cm-1": 306, "symmetry": "Ag", "relative_intensity": null, "raman_active": true, "kinetic_energy": "O 85%", "motion": "bends B₂O₅ groups"}, {"frequency_cm-1": 307, "symmetry": "Bg", "relative_intensity": null, "raman_active": true, "kinetic_energy": "O 58%, Ca 35%"}, {"frequency_cm-1": 308, "symmetry": "Au (∥ b)", "relative_intensity": 10, "raman_active": false, "kinetic_energy": "O 59%, Ca 39%"}, {"frequency_cm-1": 315, "symmetry": "Bu (⊥ b)", "relative_intensity": 6, "raman_active": false, "kinetic_energy": "Ca 53%, O 43%"}, {"frequency_cm-1": 316, "symmetry": "Bg", "relative_intensity": null, "raman_active": true, "kinetic_energy": "Ca 64%, O 34%"}, {"frequency_cm-1": 327, "symmetry": "Ag", "relative_intensity": null, "raman_active": true, "kinetic_energy": "O 63%, Ca 24%"}, {"frequency_cm-1": 344, "symmetry": "Bg", "relative_intensity": null, "raman_active": true, "kinetic_energy": "O 66%, Ca 23%"}, {"frequency_cm-1": 349, "symmetry": "Au (∥ b)", "relative_intensity": 2, "raman_active": false, "kinetic_energy": "O 54%, Ca 43%"}, {"frequency_cm-1": 355, "symmetry": "Bu (⊥ b)", "relative_intensity": 4, "raman_active": false, "kinetic_energy": "O 71%, Ca 16%"}, {"frequency_cm-1": 449, "symmetry": "Bu (⊥ b)", "relative_intensity": 0, "raman_active": false, "kinetic_energy": "O 86%", "motion": "bends B₂O₅ groups"}, {"frequency_cm-1": 451, "symmetry": "Ag", "relative_intensity": null, "raman_active": true, "kinetic_energy": "O 86%", "motion": "bends B₂O₅ groups"}, {"frequency_cm-1": 455, "symmetry": "Au (∥ b)", "relative_intensity": 0, "raman_active": false, "kinetic_energy": "O 86%", "motion": "bends B₂O₅ groups"}, {"frequency_cm-1": 467, "symmetry": "Bg", "relative_intensity": null, "raman_active": true, "kinetic_energy": "O 84%", "motion": "bends B₂O₅ groups"}, {"frequency_cm-1": 472, "symmetry": "Ag", "relative_intensity": null, "raman_active": true, "kinetic_energy": "O 85%", "motion": "bends B₂O₅ groups"}, {"frequency_cm-1": 477, "symmetry": "Bu (⊥ b)", "relative_intensity": 0, "raman_active": false, "kinetic_energy": "O 86%", "motion": "bends B₂O₅ groups"}, {"frequency_cm-1": 480, "symmetry": "Au (∥ b)", "relative_intensity": 0, "raman_active": false, "kinetic_energy": "O 87%", "motion": "bends B₂O₅ groups"}, {"frequency_cm-1": 498, "symmetry": "Bg", "relative_intensity": null, "raman_active": true, "kinetic_energy": "O 78%", "motion": "bends B₂O₅ groups"}, {"frequency_cm-1": 617, "symmetry": "Ag", "relative_intensity": null, "raman_active": true, "kinetic_energy": "O 84%, B 16%", "motion": "bends B₂O₅ groups"}, {"frequency_cm-1": 619, "symmetry": "Bu (⊥ b)", "relative_intensity": 11, "raman_active": false, "kinetic_energy": "O 80%, B 20%", "motion": "bends B₂O₅ groups"}, {"frequency_cm-1": 621, "symmetry": "Bg", "relative_intensity": null, "raman_active": true, "kinetic_energy": "O 81%, B 17%", "motion": "bends B₂O₅ groups"}, {"frequency_cm-1": 621, "symmetry": "Au (∥ b)", "relative_intensity": 0, "raman_active": false, "kinetic_energy": "O 82%, B 17%", "motion": "bends B₂O₅ groups"}, {"frequency_cm-1": 659, "symmetry": "Bg", "relative_intensity": null, "raman_active": true, "kinetic_energy": "O 88%", "motion": "bends B₂O₅ groups"}, {"frequency_cm-1": 662, "symmetry": "Ag", "relative_intensity": null, "raman_active": true, "kinetic_energy": "O 87%", "motion": "bends B₂O₅ groups"}, {"frequency_cm-1": 663, "symmetry": "Au (∥ b)", "relative_intensity": 0, "raman_active": false, "kinetic_energy": "O 89%", "motion": "bends B₂O₅ groups"}, {"frequency_cm-1": 669, "symmetry": "Bu (⊥ b)", "relative_intensity": 4, "raman_active": false, "kinetic_energy": "O 86%", "motion": "bends B₂O₅ groups"}, {"frequency_cm-1": 712, "symmetry": "Bu (⊥ b)", "relative_intensity": 21, "raman_active": false, "kinetic_energy": "B 72%, O 28%", "motion": "bends B₂O₅ groups"}, {"frequency_cm-1": 715, "symmetry": "Au (∥ b)", "relative_intensity": 0, "raman_active": false, "kinetic_energy": "B 71%, O 29%", "motion": "bends B₂O₅ groups"}, {"frequency_cm-1": 724, "symmetry": "Au (∥ b)", "relative_intensity": 0, "raman_active": false, "kinetic_energy": "B 81%, O 19%", "motion": "bends B₂O₅ groups"}, {"frequency_cm-1": 729, "symmetry": "Bu (⊥ b)", "relative_intensity": 0, "raman_active": false, "kinetic_energy": "B 78%, O 21%", "motion": "bends B₂O₅ groups"}, {"frequency_cm-1": 730, "symmetry": "Ag", "relative_intensity": null, "raman_active": true, "kinetic_energy": "B 82%, O 18%", "motion": "bends B₂O₅ groups"}, {"frequency_cm-1": 731, "symmetry": "Bg", "relative_intensity": null, "raman_active": true, "kinetic_energy": "B 81%, O 19%", "motion": "bends B₂O₅ groups"}, {"frequency_cm-1": 762, "symmetry": "Ag", "relative_intensity": null, "raman_active": true, "kinetic_energy": "B 70%, O 30%", "motion": "bends B₂O₅ groups"}, {"frequency_cm-1": 762, "symmetry": "Bg", "relative_intensity": null, "raman_active": true, "kinetic_energy": "B 71%, O 29%", "motion": "bends B₂O₅ groups"}, {"frequency_cm-1": 804, "symmetry": "Ag", "relative_intensity": null, "raman_active": true, "kinetic_energy": "O 78%, B 22%", "motion": "stretches B–O symmetrically"}, {"frequency_cm-1": 810, "symmetry": "Bu (⊥ b)", "relative_intensity": 0, "raman_active": false, "kinetic_energy": "O 82%, B 18%", "motion": "stretches B–O symmetrically"}, {"frequency_cm-1": 811, "symmetry": "Au (∥ b)", "relative_intensity": 0, "raman_active": false, "kinetic_energy": "O 82%, B 17%", "motion": "stretches B–O symmetrically"}, {"frequency_cm-1": 813, "symmetry": "Bg", "relative_intensity": null, "raman_active": true, "kinetic_energy": "O 79%, B 21%", "motion": "stretches B–O symmetrically"}, {"frequency_cm-1": 1021, "symmetry": "Bg", "relative_intensity": null, "raman_active": true, "kinetic_energy": "O 93%", "motion": "stretches B–O symmetrically"}, {"frequency_cm-1": 1021, "symmetry": "Bu (⊥ b)", "relative_intensity": 7, "raman_active": false, "kinetic_energy": "O 94%", "motion": "stretches B–O symmetrically"}, {"frequency_cm-1": 1023, "symmetry": "Au (∥ b)", "relative_intensity": 1, "raman_active": false, "kinetic_energy": "O 97%", "motion": "stretches B–O"}, {"frequency_cm-1": 1023, "symmetry": "Ag", "relative_intensity": null, "raman_active": true, "kinetic_energy": "O 95%", "motion": "stretches B–O"}, {"frequency_cm-1": 1144, "symmetry": "Bu (⊥ b)", "relative_intensity": 100, "raman_active": false, "kinetic_energy": "B 56%, O 44%", "motion": "stretches B–O"}, {"frequency_cm-1": 1152, "symmetry": "Bg", "relative_intensity": null, "raman_active": true, "kinetic_energy": "B 55%, O 44%", "motion": "stretches B–O"}, {"frequency_cm-1": 1158, "symmetry": "Ag", "relative_intensity": null, "raman_active": true, "kinetic_energy": "B 56%, O 44%", "motion": "stretches B–O"}, {"frequency_cm-1": 1199, "symmetry": "Au (∥ b)", "relative_intensity": 23, "raman_active": false, "kinetic_energy": "B 62%, O 37%", "motion": "stretches B–O"}, {"frequency_cm-1": 1273, "symmetry": "Ag", "relative_intensity": null, "raman_active": true, "kinetic_energy": "B 68%, O 32%", "motion": "stretches B–O"}, {"frequency_cm-1": 1274, "symmetry": "Bu (⊥ b)", "relative_intensity": 31, "raman_active": false, "kinetic_energy": "B 70%, O 30%", "motion": "stretches B–O"}, {"frequency_cm-1": 1276, "symmetry": "Bg", "relative_intensity": null, "raman_active": true, "kinetic_energy": "B 68%, O 32%", "motion": "stretches B–O"}, {"frequency_cm-1": 1313, "symmetry": "Au (∥ b)", "relative_intensity": 34, "raman_active": false, "kinetic_energy": "B 68%, O 32%", "motion": "stretches B–O"}, {"frequency_cm-1": 1349, "symmetry": "Bu (⊥ b)", "relative_intensity": 6, "raman_active": false, "kinetic_energy": "B 74%, O 26%", "motion": "stretches B–O antisymmetrically"}, {"frequency_cm-1": 1351, "symmetry": "Ag", "relative_intensity": null, "raman_active": true, "kinetic_energy": "B 74%, O 26%", "motion": "stretches B–O antisymmetrically"}, {"frequency_cm-1": 1355, "symmetry": "Au (∥ b)", "relative_intensity": 9, "raman_active": false, "kinetic_energy": "B 74%, O 26%", "motion": "stretches B–O antisymmetrically"}, {"frequency_cm-1": 1359, "symmetry": "Ag", "relative_intensity": null, "raman_active": true, "kinetic_energy": "B 75%, O 25%", "motion": "stretches B–O antisymmetrically"}, {"frequency_cm-1": 1363, "symmetry": "Bg", "relative_intensity": null, "raman_active": true, "kinetic_energy": "B 74%, O 26%", "motion": "stretches B–O antisymmetrically"}, {"frequency_cm-1": 1377, "symmetry": "Bg", "relative_intensity": null, "raman_active": true, "kinetic_energy": "B 73%, O 26%", "motion": "stretches B–O antisymmetrically"}, {"frequency_cm-1": 1386, "symmetry": "Bu (⊥ b)", "relative_intensity": 12, "raman_active": false, "kinetic_energy": "B 75%, O 24%", "motion": "stretches B–O antisymmetrically"}, {"frequency_cm-1": 1389, "symmetry": "Au (∥ b)", "relative_intensity": 92, "raman_active": false, "kinetic_energy": "B 74%, O 26%", "motion": "stretches B–O antisymmetrically"}]}, "structure": {"cell": {"a": 7.188, "b": 5.171, "c": 11.499, "beta": 93.23}, "sites": [["Ca", "4e", 0.119, 0.0621, 0.3673], ["Ca", "4e", 0.3756, 0.6, 0.1656], ["B", "4e", 0.1626, 0.0608, 0.0886], ["B", "4e", 0.3449, 0.5762, 0.4042], ["O", "4e", 0.0914, 0.5824, 0.6747], ["O", "4e", 0.1439, 0.1805, 0.5712], ["O", "4e", 0.2702, 0.5954, 0.5147], ["O", "4e", 0.3546, 0.1473, 0.8441], ["O", "4e", 0.3932, 0.695, 0.857]], "relaxed_in": "r²SCAN", "starting_structure": "a measured one from the Crystallography Open Database"}, "ground_state": {"method": "r²SCAN", "program": "dft", "energy_above_hull_meV_per_atom": 5, "magnetic_order": "none"}, "notes_on_the_results": {"notes": ["The second strongest line, at 1389 cm⁻¹, is 92% as strong as the strongest, so a small error could make them change places.", "The Born charges, as means over directions and each element's atoms, are 2.38 for Ca, 2.08 for B and −1.79 for O. A line's dipole needn't follow from the mean Born charges, since their principal values run from 0.69 to 2.86 for B and from −2.99 to −0.83 for O.", "The remaining notes are on the crystal's structure and ground state.", "The crystal lies 5 meV per atom above another structure of this formula, a measured one (COD 9017592) in space group P2_1/c too but with its atoms arranged differently."]}, "run_times": {"this_property": ["r²SCAN DFPT Γ-point phonons, permittivity and Born charges with their ground state (36 atoms, 24 k-points, further k-points of its own for the field's response): 1.9 min on 16 vCPUs (Intel Xeon)."]}}